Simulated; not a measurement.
{"formula": "Sr3(BO3)P", "space_group": "P6_3/mmc", "property": "point defect", "of": {"defect": "interstitial H"}, "method": {"name": "r²SCAN supercell at one k-point, searched from several starting structures in PBEsol, corrected for its size, and set against HSE06's band edges", "program": "VASP 6.6.1, with our DFT code for the band edges and the permittivity, and pydefect 0.10.1 for the correction", "known_error": "This sort of defect wasn't checked systematically, but donors' levels deeper than 0.1 eV were 0.4 eV from measured ones on average, and anion vacancies' 0.6 eV; formation energies were 0.5 eV off for Schottky and Frenkel pairs, nearly all in halides, and a like calculation of neutral oxygen vacancies was 0.8 eV off."}, "notes": ["Charges from +1 to −1 were calculated, in a supercell of 64 atoms whose images lie 10.5 Å apart. There, at one mean-value k-point, away from Γ, VASP relaxed ten defect structures with PBEsol, and then, with r²SCAN, the best at each charge that the defect held. A relaxation stops, often at its first step in the second functional, once it is predicted to gain under 4 meV more in the first or 8 meV in the second, and that gain is counted. One that runs out of steps may have up to 50 meV left. The size correction (after Kumagai and Oba) uses a static permittivity of 10.5 to 12.6 by axis.", "Only its likeliest places were calculated, so a lower one may have been missed. Only the nearest neighbours are listed, so longer bonds may be left out.", "The remaining notes are on the crystal's structure and ground state.", "The gap in r²SCAN is typically 20 to 30% too narrow, by our tests."], "caution": "Some of these results are doubtful; see the notes after them.", "structure": {"cell": {"a": 5.262, "c": 12.742}, "sites": [["Sr", "2b", 0, 0, 0.25], ["Sr", "4f", "1/3", "2/3", 0.6009], ["B", "2c", "1/3", "2/3", 0.25], ["P", "2a", 0, 0, 0], ["O", "6h", 0.4845, 0.969, 0.25]], "relaxed_in": "r²SCAN", "starting_structure": "a measured one from the Crystallography Open Database"}, "values": {"stable_charges": null, "transition_levels": null, "formation_energy_with_fermi_level_at_valence_band_top_eV": null, "formation_energy_with_fermi_level_in_mid_gap_eV": null}, "ground_state": {"method": "r²SCAN", "program": "our DFT code", "energy_above_hull_meV_per_atom": 0, "magnetic_order": "none"}, "notes_on_the_results": {"notes": ["The band edges are HSE06's, by our DFT code, 2.9 eV apart. Aligned by the mean electrostatic potential, HSE06's valence-band top lies 0.37 eV below r²SCAN's, and its conduction-band bottom 0.03 eV below r²SCAN's, whose gap is 2.57 eV with the supercell's settings. Unless it is said below, a deep level stays put while those edges move, so its depth changes by that edge's shift.", "The defect's levels aren't settled, since at a charge of 0 a run didn't finish or didn't settle.", "The study goes on without counting those runs of the defect, so none of the numbers below is settled. As the Fermi level rises through the gap, the defect's charge goes from +1 to 0, then −1. (+1/0) lies 1.42 eV above the valence-band top and 1.49 eV below the conduction-band bottom: its electron traps itself on and around one P (one with 1 H and 8 Sr neighbours). That comes from the closed shell's own orbital, counted from the band edge, which avoids the self-interaction that spreads such a carrier. This level moves with that edge, so HSE06's shift is no part of its depth. (0/−1) isn't settled: it comes out 1.82 eV above the valence-band top and 1.09 eV below the conduction-band bottom, but would move towards the trapped electron's level by as much as that one is too deep. The crossing (+1/−1) doesn't depend on that, and lies 1.62 eV above the valence-band top. A missing state could only deepen the donor level.", "At a charge of +1, it has 1 P at 1.44 Å. At a charge of −1, it has 1 B at 1.42 Å. At a charge of 0 the defect has the trapped electron. 42% of its orbital is on one P, with 21% on one H nearby. The P's bond to H, of 1.44 Å, lengthens by 0.38 Å, and its 8 bonds to Sr, of 3.22 to 3.43 Å, shorten by between 0.00 and 0.14 Å.", "Formation energy, not settled: 1.13 eV with the Fermi level in mid-gap (−0.29 eV at the valence-band top and 0.04 eV at the conduction-band bottom), under the conditions of growth that favour the defect most, with a chemical potential, counted from the element at 0 K, of −0.71 eV for H, in equilibrium with H₂ gas at 1000 K and 1 bar. Steam and other gaseous compounds are counted only as solids at 0 K, so in a crystal that hydrogen reduces easily the true energy is higher. Where the energy is below zero, the defect would form until it had moved the Fermi level. From H₂ gas at 1000 K and 1 bar, whatever else that would form, H⁺ costs −0.29 eV with the Fermi level at the valence-band top.", "At a charge of 0 the defect can capture a hole from the valence-band top, which frees 1.42 eV. Its luminescence isn't settled, since its levels aren't, so these numbers are only for information. The atoms then move, by 3.1 amu^½ Å in mass-weighted distance, and give 1.32 eV to phonons, so the emission peaks at 0.10 eV. Of that relaxation, 0.26 eV is the correction for the cell's size, mostly for the ions' polarisation beyond it. The motion and its forces are only those within the cell. By the forces that set off that motion, the phonons' mean energy is 120 meV, and so the Huang–Rhys factor is 11. That makes the band 0.94 eV wide at half its height in the cold, and 0.94 eV at 300 K. The two states' parabolas cross 0.00 eV up, which is the classical barrier to capture without light. Any error in HSE06's gap passes into these energies.", "At a charge of 0 at least one starting structure didn't settle, or rearranged the whole cell, and is left out."]}, "run_times": {"this_property": ["Our DFT code, r²SCAN single point (16 atoms, 50 k-points): 11 s on 4 vCPUs (AMD EPYC).", "Our DFT code, HSE06 single point with band energies (16 atoms, 50 k-points, bands at 2 k-points): 55 s on 16 vCPUs (AMD EPYC).", "Our DFT code, r²SCAN single point with band energies (16 atoms, 108 k-points, bands at 4 k-points): 12 s on 4 vCPUs (AMD EPYC).", "Our DFT code, r²SCAN DFPT Γ-point phonons, permittivity and Born charges with their ground state (16 atoms, 75 k-points, further k-points of its own for the field's response): 39 s on 16 vCPUs (AMD EPYC).", "pydefect, finite-size charge corrections, 15 runs: 2 to 3 s each on 4 vCPUs, summing to 31 s.", "Its runs, timed or not, include those on the perfect crystal, and any on an element, but not those behind its hull of competing phases."]}}